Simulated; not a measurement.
{"formula": "Ag2ZrF6", "space_group": "P4_2/mnm", "property": "effective masses", "method": {"name": "r²SCAN without spin–orbit coupling or phonons, as the bare bands' conductivity masses, averaged over each edge's carriers at 300 K", "program": "The DFT code and BoltzTraP2 26.3.1", "known_error": "We have no test on bands as narrow as its holes', whose masses depend strongly on the functional, and whose real carriers often hop as small polarons, while in our tests the electrons' masses of 12 semiconductors were 8% off HSE06's."}, "notes": ["A carrier's mass is the harmonic mean over directions.", "The distance to the next band is the least at one k-point, among the states within 0.1 eV of the edge.", "A density-of-states mass gives the effective density of states at 300 K, and can lie under the conductivity mass where a band isn't parabolic.", "The remaining notes are on the crystal's structure and ground state.", "r²SCAN puts Cu's and Ag's filled d levels too high, so such a compound's gap is typically 1 to 2 eV too narrow, and can close."], "caution": "The crystal's structure or ground state is in some doubt; see the notes after the results.", "structure": {"cell": {"a": 5.303, "c": 10.72}, "sites": [["Ag", "4e", 0, 0, 0.337], ["Zr", "2a", 0, 0, 0], ["F", "4f", 0.2686, 0.2686, 0], ["F", "8j", 0.3159, 0.3159, 0.3622]], "relaxed_in": "r²SCAN", "starting_structure": "a calculated one from the Alexandria database"}, "values": {"electron_mass_mₑ": 0.63, "electron_masses_by_direction_mₑ": {"in the ab plane": 0.64, "along c": 0.62}, "electron_density_of_states_mass_mₑ": 0.63, "effective_density_of_conduction_states_at_300_K_per_cm3": 1.2e+19, "conduction_bottom_at": "Γ", "distance_to_the_next_conduction_band_eV": 1.01, "hole_mass_mₑ": 9.8, "hole_masses_by_direction_mₑ": {"in the ab plane": 15, "along c": 5.8}, "hole_density_of_states_mass_mₑ": 7.8, "effective_density_of_valence_states_at_300_K_per_cm3": 5.5e+20, "valence_top_at": "Γ", "distance_to_the_next_valence_band_eV": 0.0}, "ground_state": {"method": "r²SCAN", "program": "dft", "energy_above_hull_meV_per_atom": 53, "magnetic_order": "none"}, "notes_on_the_results": {"notes": ["The remaining notes are on the crystal's structure and ground state.", "The crystal lies 53 meV per atom above another structure of this formula, one built by analogy with a form of K₂ZrF₆, in space group C2/c."]}, "run_times": {"this_property": ["r²SCAN single point with band energies (18 atoms, 36 k-points, bands at 30 k-points): 12 s on 4 vCPUs (AMD EPYC).", "r²SCAN single point with band energies, 4 runs (18 atoms, 36 k-points): from 9 s (bands at 76 k-points) to 23 s (bands at 320 k-points) on 16 vCPUs (AMD EPYC), summing to 62 s.", "BoltzTraP2, band interpolation and Boltzmann transport (18 atoms, 10 bands, 212 irreducible k-points): 5 s on 4 vCPUs (AMD EPYC).", "Together these used 18 vCPU-minutes."]}}